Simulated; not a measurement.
{"formula": "Sc6In5Al", "space_group": "Cmmm", "property": "a calculation that gave no result", "of": {"calculation": "magnetocrystalline anisotropy", "settings": {"functional": "r2SCAN", "self-consistent": false}}, "method": {"name": "magnetocrystalline anisotropy, for the crystal as relaxed in r²SCAN", "program": "dft"}, "notes": ["The remaining notes are on the crystal's structure and ground state.", "r²SCAN can give a metal moments that are too large, or that the real one lacks, and can choose the wrong order."], "structure": {"cell": {"a": 4.475, "b": 13.449, "c": 8.684}, "sites": [["Sc", "4k", 0, 0, 0.2538], ["Sc", "8n", 0, 0.3344, 0.254], ["In", "2b", 0.5, 0, 0], ["In", "4i", 0, 0.167, 0], ["In", "4j", 0, 0.1624, 0.5], ["Al", "2c", 0.5, 0, 0.5]], "relaxed_in": "r²SCAN", "starting_structure": "a calculated one from the Alexandria database"}, "ground_state": {"method": "r²SCAN", "program": "dft", "energy_above_hull_meV_per_atom": 7, "magnetic_order": "antiferromagnetic"}, "notes_on_the_results": {"notes": ["The anisotropy is not settled, since the spins' response to spin–orbit coupling could not be solved."]}, "run_times": {"this_calculation": ["r²SCAN single point with force-theorem magnetic anisotropy, stopped by an error (12 atoms, 144 k-points, spin-polarised): 84 s on 16 vCPUs (AMD EPYC)."]}}